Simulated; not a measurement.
{"formula": "Sc2CoGaC", "space_group": "P4/mmm", "property": "altermagnetism and spin splitting", "method": {"name": "r²SCAN", "program": "dft", "known_error": "Its classing of a given order agreed with a second analysis for all 137 antiferromagnets in our tests, so it is as sure as the calculated order and structure."}, "notes": ["The remaining notes are on the crystal's structure and ground state.", "r²SCAN puts the magnetic metals Cr, Fe and Co too low in energy beside many of their compounds, so one that has been made can seem unstable, most of all where that element is among its competing phases.", "r²SCAN can give a metal moments that are too large, or that the real one lacks, and can choose the wrong order."], "values": {"is_altermagnet": false, "largest_spin_moment_within_a_sphere_μB": 1.57}, "structure": {"cell": {"a": 4.509, "c": 3.738}, "sites": [["Sc", "2e", 0, 0.5, 0.5], ["Co", "1a", 0, 0, 0], ["Ga", "1c", 0.5, 0.5, 0], ["C", "1b", 0, 0, 0.5]], "relaxed_in": "r²SCAN", "starting_structure": "a calculated one from the Alexandria database"}, "ground_state": {"method": "r²SCAN", "program": "dft", "energy_above_hull_meV_per_atom": 55, "magnetic_order": "antiferromagnetic"}, "notes_on_the_results": {"notes": ["In the calculated order, spins are parallel out to 3.74 Å, and opposed in half of the Co–Co pairs at 4.51 Å and in half at 5.86 Å. The real crystal's pattern can be another.", "It isn't an altermagnet, since a translation takes one spin's atoms to the other's, which makes the two spins' bands the same at every k-point. None of the orders that were searched is one."]}}